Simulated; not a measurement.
{"step": "Ti(N(CH3)2)2Cl2* → Ti(N(CH3)2)Cl2* + N(CH3)2*", "covered_by": "CH3*, 10 in the cell, or 7.3 a nm²", "face": "C54-TiSi₂(111)", "about": "Part of a network of reactions for the thermal atomic layer deposition of TiSi2 on itself. The slab was cut from the crystal at rev-vdW-DF2's lattice (a = 4.805, b = 8.267, c = 8.541 Å), and is 6.9 Å thick, with its lowest 42% of atoms held and Si outermost. In rev-vdW-DF2 it had the lowest surface energy of 26 endings of 9 low-index faces that aren't polar, each in its smallest cell, at chemical potentials midway between those of the film's equilibria with its two neighbouring solids. In rev-vdW-DF2's tests of this slab with Cl, CO and an adatom, a finer k-mesh than the energies' moved an energy of adsorption by up to 0.01 eV (1.1%), a wider cell (where the site was the same) by 0.006 eV (0.5%), and more held layers by 0.04 eV (3.5%), where the percentages are of those energies' mean size. The film is taken to be this form of the crystal, though it may grow in another, or be amorphous.", "method": "Plane-wave PAW DFT in our DFT code. rev-vdW-DF2 made the structures and vibrations, from starts that learned potentials proposed, and r²SCAN+rVV10, optB88-vdW and RPBE are single points on those structures. optB88-vdW is close kin to rev-vdW-DF2, so their agreement shows little. RPBE has no dispersion, so it binds large fragments too weakly, to the slab and to each other. A star marks what is adsorbed. Energies are electronic, with no zero-point energy unless they say so. PET-MAD ran with D3 dispersion. The slab is Ti24Si48, with its lowest 30 atoms held, in a cell of 1.36 nm² by 27.5 Å, with a dipole correction. Its k-mesh is 2×2 shifted for structures and 3×3 for energies, which are extrapolated from a Gaussian smearing of 0.2 eV. Each energy had a search for lower electronic states. rev-vdW-DF2's also tested for a magnet, and the other methods have spin only where it found one. In a bond or a structure the slab's atoms are marked (s) and the layer's (l), and z is from the slab's highest atom under the layer alone. Atoms count as bonded within 1.22 times the sum of their covalent radii plus 0.1 Å, and hollows of different stacking aren't told apart. Wavenumbers are with the slab held still, so by the reduced mass the stretch of a bond to one of its atoms is too low, by up to about half where that atom is much the lighter. The layer is held still too, so the stretch of a heavy atom's bond to one of its light atoms can be several times too low. The layer's copies are spectators, and whatever the equation names is added to them. Every structure has that same count, which stay whole on the slab but are arranged anew, and its energy is taken against the layer alone, as its own search arranged it, which needn't be the lowest way. What is added can squeeze the spectators into the rest of a small cell, which can cost more than on a wide face at this coverage. Only a metal atom that is added, bare or in a complex, may bond to spectators, and not if one of its ligands is their like. Any other bond to one counts as another species, and so as another step. Whether such a layer would form, or last at a process's temperature, isn't tested here. Each reactant and product is at its lowest found, in a cell of its own with the whole layer. But Ti(N(CH3)2)2Cl2* was sought by landing the free molecule, so a lower form may lie behind a barrier. A path may pass through such a form, and the values still count from the given one.", "the_layer_alone_in_rev-vdW-DF2": {"copies_by_their_bonds": {"C to 1 Si": 7, "C to 1 Si and 1 Ti; H to 1 Ti": 3}, "it_rebuilds_the_face": "It moves atoms of the slab by up to about 1.5 Å."}, "search": "The learned potential PET-MAD began 18 scans and 40 guesses with the bonds half made, tried tops in 64 further arrangements of the spectators, and refined the lowest. DFT tried 2 of its lowest paths, and a lower one may exist. Moves between sites, of the spectators too, are taken to be faster than the step.", "known_errors": ["Against 15 barriers of small molecules on Ru, Rh, Ir and NiAl, derived from measurements (three are those of functionals that match molecular beams, one of them RPBE), the mean absolute error was 0.41 eV (46% of the mean size) in rev-vdW-DF2, 0.50 (55%) in r²SCAN+rVV10, 0.35 (39%) in optB88-vdW and 0.16 (18%) in RPBE. On average rev-vdW-DF2 put the 7 from the gas 0.56 eV (77%) too low, the 5 splittings on the surface 0.29 eV (31%) too low and the 3 recombinations 0.28 eV (22%) too high. In rev-vdW-DF2, 29 differences between them of over 0.2 eV (0.87 on average) were 58% off, and 86% had the right sign. So rev-vdW-DF2 missed our pass mark (0.2 eV and 25%, with differences under 50% off and 85% right in sign). RPBE met it. Trends between faces are barely tested. No measured case had a halogen, a precursor or a large ligand, or was on Mo or a silicide.", "In all 26 whole reactions that were checked against tabulated enthalpies (of metal halides, carbonyls and RuO₄), all four methods put the way from the gaseous precursor to the film too far uphill, by a mean 1.6 to 1.9 eV a molecule (47% to 57% of the mean size). Their spread doesn't show this error, and how it's shared among the steps is unknown.", "That check is of clean faces. Among spectators only two values were checked, water's binding among O on Ru and CO's barrier to burning among O on Rh (with 0.44 of a layer, against the measured 0.5), and the mean absolute error was 0.18 eV (20% of the mean size) in rev-vdW-DF2, 0.33 (37%) in r²SCAN+rVV10, 0.18 (21%) in optB88-vdW and 0.27 (30%) in RPBE. These are too few for a pass.", "A lower arrangement may exist. A fragment that is no step's reactant has seldom had such a start.", "Of 161 random states and tops on covered faces, a search twice as long from another seed found one lower by over 0.1 eV for 29 (18%), by 1.12 eV at most, and only a higher one for 25. It found one for 1 of the 2 that had none.", "In 14 random cases with no spin in the narrower cells, VASP's r²SCAN+rVV10 gave the saddles' heights over their two ends within 0.008 eV of this program's on average (1.0% of their mean size), and 0.04 eV at worst."], "outcome": "The top is a saddle that was converged on DFT's forces, with a negative curvature along its mode. DFT relaxations from its two sides gave the structures before and after it. Those could stop at 0.05 eV/Å, so either may be a shelf and no true minimum.", "top_above_the_reactants_eV": {"covered": {"r²SCAN+rVV10": 3.34, "RPBE": 5.8}, "clean": {"rev-vdW-DF2": 0.32, "r²SCAN+rVV10": 0.32, "optB88-vdW": 0.33, "RPBE": 0.22}}, "top_above_the_free_molecule_eV": {"covered": {"r²SCAN+rVV10": 2.88, "optB88-vdW": 2.66, "RPBE": 6.13, "signs": "agree"}, "clean": {"rev-vdW-DF2": -1.42, "r²SCAN+rVV10": -1.52, "optB88-vdW": -1.49, "RPBE": 0.39}}, "rise_of_the_top_from_the_clean_face_eV": {"r²SCAN+rVV10": 4.4, "optB88-vdW": 4.16, "RPBE": 5.74, "signs": "agree"}, "rates": {"about": "By transition-state theory, at kT/h over the highest in free energy of the top and the two sides, with no tunnelling, diffusion or count of equivalent paths. Where two fragments meet, a constant is per site, and is to be multiplied by both coverages. The adsorbate's atoms vibrate harmonically on a rigid slab, with imaginary modes and those under 50 cm⁻¹ raised to that, which understates the entropy of what is loosely bound. They leave out the layer's own vibrations and the entropy of its arrangements. The products apart have no energy here, so no rise to them is counted.", "°C": [200, 300, 400], "forward": {"rev-vdW-DF2_zero_point_change_to_the_top_eV": 0.06, "rev-vdW-DF2_prefactor_over_the_top_at_300_°C_per_s": "5.0e+09", "log10_rate_constant_per_s": {"rev-vdW-DF2": [-25.2, -19.2, -14.9], "r²SCAN+rVV10": [-26.4, -20.2, -15.8], "optB88-vdW": [-25.2, -19.2, -14.9], "RPBE": [-52.6, -41.8, -34.2], "range": [27.4, 22.6, 19.3], "range_without_RPBE": [1.2, 1.0, 0.9]}}, "from_the_gas": {"about": "Of an ideal gas that is trapped at every collision, and then either leaves or takes this step, on 15 sites a nm². It assumes a free way to where the path begins, which may be a ready hole in the layer, so the real chance may be orders of magnitude lower.", "collisions_per_site_and_s_at_10_Pa": [5600.0, 5100.0, 4700.0], "log10_chance_per_collision_if_the_way_in_is_free": {"rev-vdW-DF2": [-39.6, -34.1, -30.2], "r²SCAN+rVV10": [-40.1, -34.5, -30.5], "optB88-vdW": [-37.8, -32.6, -28.9], "RPBE": [-74.7, -63.1, -54.9], "range": [36.9, 30.5, 26.0], "range_without_RPBE": [2.3, 1.9, 1.6]}}}, "in_rev-vdW-DF2": {"apart": {"Ti(N(CH3)2)2Cl2*": "it lies clear of the slab"}, "along_the_path": {"before": {"eV_against_the_top_on_the_structures_mesh": -0.15, "parting_Ti1–N15_Å": 2.37, "bonded": "N to 1 Si"}, "top": {"eV_against_the_top_on_the_structures_mesh": 0.0, "parting_Ti1–N15_Å": 3.27, "bonded": "Ti to 1 Si; N to 1 Si"}, "after": {"eV_against_the_top_on_the_structures_mesh": -0.26, "parting_Ti1–N15_Å": 4.32, "bonded": "Ti to 1 Si; N to 1 Si"}}, "at_the_top": {"bonds_to_the_slab_Å": {"Ti1–Si(s)": [3.0], "N15–Si(s)": [1.8]}, "own_bonds_Å": {"Ti1–N6": 1.92, "C2–N6": 1.47, "N6–C7": 1.46, "C11–N15": 1.46, "N15–C16": 1.46, "Ti1–Cl20": 2.25, "Ti1–Cl21": 2.25}, "bader_charge_e": -0.54, "bader_charges_e": {"Ti1": 1.7, "C2": 0.32, "N6": -1.07, "C7": 0.33, "C11": 0.32, "N15": -1.39, "C16": 0.33, "Cl20": -0.58, "Cl21": -0.58}, "work_function_eV": {"the_layer_alone": 3.86, "with_it": 3.9}, "moment_of_the_cell_μB": 0.33, "wavenumbers_cm-1": "18i 53 58 72 88 101 116 124 129 164 185 194 216 236 241 259 279 295 297 311 328 348 365 375 402 521 564 919 927 1022 1032 1046 1075 1093 1110 1114 1140 1208 1213 1380 1389 1404 1409 1416 1424 1425 1429 1437 1437 1445 1457 2882 2896 2911 2933 2935 2947 2954 3004 3012 3032 3042 3062", "to_the_nearest_spectators_Å": ["H9–H(l) 1.94", "H12–H(l) 2.07", "H14–H(l) 2.09"]}}, "notes": ["Ti(N(CH3)2)2Cl2* is bound differently on the clean face (Ti to 2 Si and 1 Ti; N to 1 Si (×2)), so the two faces' values are of unlike states.", "The two faces' tops are bound in unlike ways, so their difference includes a change of path.", "In RPBE the reactant lies above the free molecule at this structure, so barriers and rates from that state mean little there."], "doubts": ["Some of these results are doubtful; see the notes after them."], "notes_on_the_results": {"doubts": ["Ti(N(CH3)2)2Cl2*, with the layer, moves an atom of the slab by about 1.52 Å, so it doesn't simply lie on the face as that was cut.", "In rev-vdW-DF2 1 of 6 starts of Ti(N(CH3)2)2Cl2* didn't stay as they were. The lowest of those moved an atom of the surface by 2.1 Å, 0.06 eV below the given state, which may be short-lived.", "The top, with the layer, moves an atom of the slab by about 1.5 Å, so it doesn't simply lie on the face as that was cut."]}, "run_times": ["a search for a fragment's layers with the learned potential PET-MAD (168 atoms): 6,295 s on 16 vCPUs (AMD EPYC).", "anneals by molecular dynamics, and relaxations with a learned potential, and not DFT (112 atoms): 101 s on one shared H100.", "relaxations with a learned potential, and not DFT (112 atoms): 1 s on one shared H100.", "rev-vdW-DF2 relaxation of a slab in our DFT code, 5 runs (112 atoms): 136 to 204 s each on 16 vCPUs (AMD EPYC).", "rev-vdW-DF2 single point on a slab in our DFT code, with a search for lower electronic states, 3 runs (112 atoms): 39 to 369 s each on 16 vCPUs (AMD EPYC).", "a search for a fragment's poses with the learned potential PET-MAD (93 atoms): 564 s on 16 vCPUs (AMD EPYC).", "a search for a step's saddles with the learned potential PET-MAD, 2 runs (93 to 133 atoms): 665 to 3,229 s each on 16 vCPUs (AMD EPYC, Intel Xeon).", "a search for a fragment's poses among spectators with the learned potential PET-MAD (133 atoms): 3,120 s on 16 vCPUs (AMD EPYC).", "rev-vdW-DF2 search for a saddle and its ends in our DFT code, with the learned potential PET-MAD choosing the steps (133 atoms): 2,878 s on 16 vCPUs (Intel Xeon).", "r²SCAN+rVV10 single point on a slab in our DFT code, with a search for lower electronic states (112 atoms): 249 s on 16 vCPUs (AMD EPYC).", "optB88-vdW single point on a slab in our DFT code, with a search for lower electronic states (112 atoms): 47 s on 16 vCPUs (AMD EPYC).", "RPBE single point on a slab in our DFT code, with a search for lower electronic states (112 atoms): 35 s on 16 vCPUs (AMD EPYC).", "rev-vdW-DF2 single point on a slab in our DFT code, with a search for lower electronic states (133 atoms): 193 s on 32 vCPUs (Intel Xeon).", "r²SCAN+rVV10 single point on a slab in our DFT code, with a search for lower electronic states (133 atoms): 232 s on 32 vCPUs (AMD EPYC).", "optB88-vdW single point on a slab in our DFT code, with a search for lower electronic states (133 atoms): 193 s on 32 vCPUs (Intel Xeon).", "RPBE single point on a slab in our DFT code, with a search for lower electronic states (133 atoms): 113 s on 32 vCPUs (AMD EPYC).", "rev-vdW-DF2 force constants of an adsorbate by finite differences in our DFT code, 4 runs (133 atoms): 655 to 1,731 s each on 16 vCPUs (AMD EPYC, Intel Xeon)."]}